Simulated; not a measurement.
{"subject": "Diffusion of one Au adatom on Ni(111) under 3% of biaxial tension", "series": ["Adatoms on Ni(111) under 3% of biaxial tension, in which the adatom changes", "Au adatoms on Ni(111), under strain, in which the biaxial strain changes"], "substrate": "The cell has Ni₆₄ and one adatom, in 10.35 × 10.35 Å at 60°, and is 22.0 Å high. It was cut from the fcc crystal (a = 3.554 Å in RPBE), with close-packed rows along x, and its lowest 32 atoms are held. In RPBE the slab's moments of over 0.3 μB are all parallel. The clean slab was relaxed in each semilocal method, also from one random shake, which found nothing lower by over 0.02 eV. No other reconstruction was tried, whatever the real face does.", "method": {"RPBE": "Plane-wave PAW in the DFT code, with a cutoff of 420 eV (the middle of a smooth one), 3 × 3 k-points centred on Γ, Gaussian smearing of 0.15 eV extrapolated to zero, and a dipole correction. Spin is collinear, with a free moment. Each site and saddle is converged to 0.03 eV/Å on DFT's own forces, and each saddle's DFT curvature along its path is negative or nearly zero, unless a doubt says otherwise. Forces had an SCF tolerance of 1e-6 eV an atom, which is looser than the default. Each energy had the default, and the program's search for lower electronic states. In a magnetic slab that search keeps the order of the slab's moments.", "r²SCAN+rVV10": "Converged in the same way at its own lattice constant (-2.5%), with a cutoff of 510 eV. Its points began at RPBE's, and it had no search of its own for other sites or paths.", "search": "The learned potential PET-OMat-S v1.0.0, corrected to this case's 9 RPBE points, proposed the structures. From 6 unlike places it found 2 sites and traced 2 paths between sites, and 4 exchanges with one surface atom, of which DFT followed the lowest if it came within about 0.6 eV of the hops. Every energy here is DFT's, but which sites a saddle joins, and the stability of each point in other directions, rest on that corrected potential. An exchange that DFT didn't follow can still end far below the adatom's lowest site.", "left_out": "The energies have no zero-point or thermal part, and no spin–orbit coupling. The cell is neutral, and the surface has no defects but those named."}, "known_errors": ["No measurement on a strained, capped, alloyed or partly covered metal was compared. Against 87 measured barriers on flat faces, mostly of metals, r²SCAN+rVV10's median error is 26% (0.08 eV), more often too high than too low, which misses our mark of 20%. Between cases that share an adatom or a substrate and differ by over 0.1 eV, it has the right order in 169 of 186 pairs, with a mean error of 47% of the mean difference. The measurements have errors too, and those of different laboratories sometimes differ severalfold. On the 67 that all three have, the median errors are 25% in r²SCAN+rVV10, 26% in PBEsol and 19% in RPBE.", "Against 26 measured adsorption energies of metal atoms, nearly all on metals, r²SCAN+rVV10's median error is 26% (0.53 eV; always guessing the measured median gives 15%), and it binds too strongly in 21. That misses our mark of 10%.", "A harder search from other starts, begun on another potential, was made for 24 random cases of this sort. It changed none of 31 barriers by over 0.03 eV, and 2 more had a value in only one of the searches. Rearranged structures are only met by chance, and it met one over 0.1 eV below the usual search's lowest in 1 of those cases. In one its lowest site was 1.6 eV (20%) higher.", "In 15 random cases on flat metals, two more layers with a finer k-mesh and more vacuum changed barriers by a mean of 0.01 eV (2% of their mean size) and at most 0.03 eV, and adsorption energies by a mean of 0.04 eV (1% or less of their mean size) and at most 0.14 eV. In 1 case the larger cell gave no barrier. In one more the two cells' lowest sites were unlike structures, 2.8 eV apart.", "In 11 random cases on flat metals, a wider cell changed barriers by a mean of 0.01 eV (3% of their mean size) and at most 0.07 eV, and adsorption energies by a mean of 0.04 eV (1% of their mean size) and at most 0.11 eV. In one more the two cells' lowest sites were unlike structures, 1.1 eV apart."], "meanings": "An adsorption energy is from the clean slab and the free atom, and is negative where the atom binds. A barrier for hopping is the highest saddle on the lowest route that was found from the adatom's lowest site to a copy of it, less that site's energy. A structure counts as rearranged, and not as a site, if an atom of the slab has left its place, or if the adatom lies over 2 Å below where it would touch the slab from above (by covalent radii).", "energies_eV": {"barrier for hopping, in the easiest direction": {"RPBE": 0.088, "r²SCAN+rVV10": 0.124}, "adsorption energy": {"RPBE": -2.608, "r²SCAN+rVV10": -3.647}}, "rates_per_second": {"about": "At 25, 100, 250 and 400 °C, for crossing one copy of that saddle from the site that its barrier counts from, by transition-state theory with no tunnelling or recrossing. Every method takes RPBE's prefactors, which treat the adatom alone, on a held slab, as a quantum harmonic oscillator. The prefactors haven't been checked against measurements, and an error of 0.1 eV in a barrier changes a rate 49-fold at 25 °C and 5.6-fold at 400 °C.", "hopping, in the easiest direction": {"prefactor": "1.0e12, 1.0e12, 1.0e12, 1.0e12 (from vibrations of 1.4, 1.4 and 3.2 THz at the site, and 1.8 and 3.2 THz across the saddle)", "RPBE": "3.4e10, 6.8e10, 1.5e11, 2.3e11", "r²SCAN+rVV10": "8.4e9, 2.2e10, 6.7e10, 1.2e11"}}, "routes_in_RPBE": {"barrier for hopping, in the easiest direction": "Routes of this height span the whole plane. On the corrected potential one of them has 2 moves, of 1.5 and 1.5 Å, and advances by (1.3, 2.2) Å."}, "sites_and_saddles_in_RPBE": {"lowest site": {"place": "an fcc hollow (above no atom of the second layer)", "nearest_neighbours_A": "3 Ni at 2.57", "height_over_the_clean_slab's_outermost_atom_A": 2.07, "most_displaced_atom_of_the_slab": "Ni, by 0.06 Å", "adatom's_Bader_charge_e": -0.3, "adatom's_Hirshfeld_moment_muB_along_the_top_layer's": 0.06, "change_in_the_work_function_eV": -0.12, "atoms_around_the_adatom_A": "Au 0.00 0.00 0.00; Ni 0.00 1.54 -2.05; Ni 1.34 -0.78 -2.05; Ni -1.34 -0.78 -2.05; Ni 2.59 1.50 -2.06; Ni -2.60 1.50 -2.06; Ni 0.00 -3.00 -2.06"}, "saddle of the hop": {"energy_over_the_lowest_site_eV": 0.088, "place": "a bridge", "nearest_neighbours_A": "2 Ni at 2.51, 1 Ni at 2.95", "height_over_the_clean_slab's_outermost_atom_A": 2.08, "most_displaced_atom_of_the_slab": "Ni, by 0.09 Å", "adatom's_Bader_charge_e": -0.3, "adatom's_Hirshfeld_moment_muB_along_the_top_layer's": 0.05, "change_in_the_work_function_eV": -0.11, "adatom's_rough_share_of_the_motion_along_the_path": 0.97, "atoms_around_the_adatom_A": "Au 0.00 0.00 0.00; Ni -0.73 1.17 -2.10; Ni 0.65 -1.22 -2.10; Ni 1.86 1.08 -2.02; Ni -1.96 -1.13 -2.03; Ni 0.60 3.36 -2.08; Ni 3.21 -1.16 -2.08; Ni -3.30 1.10 -2.08; Ni -0.70 -3.41 -2.08; Ni 0.60 0.34 -4.06"}, "other site 1": {"energy_over_the_lowest_site_eV": 0.033, "place": "an hcp hollow (above an atom of the second layer)", "nearest_neighbours_A": "3 Ni at 2.58", "height_over_the_clean_slab's_outermost_atom_A": 2.09, "most_displaced_atom_of_the_slab": "Ni, by 0.04 Å", "adatom's_Bader_charge_e": -0.3, "adatom's_Hirshfeld_moment_muB_along_the_top_layer's": 0.06, "change_in_the_work_function_eV": -0.11, "atoms_around_the_adatom_A": "Au 0.00 0.00 0.00; Ni -1.33 0.76 -2.07; Ni 1.33 0.76 -2.07; Ni 0.00 -1.53 -2.07; Ni 0.00 3.00 -2.08; Ni 2.60 -1.50 -2.08; Ni -2.60 -1.50 -2.08; Ni 0.00 0.00 -4.07"}}, "clean_surface": {"work_function_eV": {"RPBE": 4.76, "r²SCAN+rVV10": 4.82}, "top_layer's_d_band_centre_from_the_Fermi_level_eV": {"RPBE": {"Ni": -1.34}}, "largest_Hirshfeld_moment_of_an_atom_muB": {"RPBE": 0.72, "r²SCAN+rVV10": 0.87}}, "free_atom": {"moment_muB": {"RPBE": 1.0, "r²SCAN+rVV10": 1.0}}, "run_times": ["r²SCAN+rVV10 relaxation of a bulk metal in the DFT code (1 atoms): 9 s on 8 vCPUs (AMD EPYC).", "r²SCAN+rVV10 relaxation of a clean slab (64 atoms): 674 s on 16 vCPUs (AMD EPYC).", "RPBE relaxation of a bulk metal in the DFT code (1 atoms): 8 s on 8 vCPUs (AMD EPYC).", "RPBE relaxation of a clean slab, 2 runs (64 atoms): 36 to 296 s each on 16 vCPUs (AMD EPYC, AMD EPYC 9755).", "search for sites and paths on the learned potential PET-OMat-S v1.0.0 (65 atoms): 79 s on 8 vCPUs (Intel Xeon).", "RPBE single points that steer the search in the DFT code, 3 runs (65 atoms): 13 to 18 s each on one H100.", "search for sites and paths on the learned potential PET-OMat-S v1.0.0, corrected to the DFT points so far, 3 runs (65 atoms): 54 to 131 s each on 8 vCPUs (AMD EPYC, Intel Xeon).", "RPBE points that settle a minimum, and its search for lower states, in the DFT code, 2 runs (65 atoms): 24 to 38 s each on one H100.", "RPBE points that settle a saddle, and its search for lower states, in the DFT code (65 atoms): 78 s on one H100.", "RPBE single point of a clean slab, with the search for lower states, in the DFT code (64 atoms): 184 s on 16 vCPUs (AMD EPYC).", "RPBE states of a free atom in the DFT code (1 atoms): 9 s on 8 vCPUs (AMD EPYC).", "RPBE single points for the adatom's vibrations in the DFT code, 2 runs (65 atoms): 28 to 36 s each on one H100.", "r²SCAN+rVV10 single point of a clean slab, with the search for lower states, in the DFT code (64 atoms): 1,028 s on 16 vCPUs (AMD EPYC).", "r²SCAN+rVV10 states of a free atom in the DFT code (1 atoms): 33 s on 8 vCPUs (AMD EPYC).", "r²SCAN+rVV10 points that settle a minimum, and its search for lower states, in the DFT code, 2 runs (65 atoms): 39 to 40 s each on one H100.", "r²SCAN+rVV10 points that settle a saddle, and its search for lower states, in the DFT code (65 atoms): 60 s on one H100."]}